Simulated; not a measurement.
{"material": "amorphous Hf₀.₈Al₀.₂O₁.₉ on GaN", "family": "amorphous insulators on GaN and silicon carbide", "design": {"channel": "GaN", "host": "Hf", "guest": "Al", "share": 0.2, "nitrogen": 0}, "what": "band alignment of amorphous Hf₀.₈Al₀.₂O₁.₉ on GaN(0001)", "method": "The line-up is the mean of 10 stacks in r²SCAN, and the insulator's edges are the median of 6 vibrating cells in dielectric-dependent PBE0. All were quenched with the learned potential PET-MAD. The channel's edges are HSE06's, with spin–orbit coupling. The code is our DFT code, but for the channel's lattice and spin–orbit shift and the permittivity, which are VASP's. The interfaces are abrupt, with no interlayer. A stack has a gap if r²SCAN gives it over 0.3 eV at its one k-point. The others are averaged in, and the barriers are unsound if they are the majority. The optical permittivity is from r²SCAN in VASP.", "check_against_measurements": {"summary": "Barriers for holes were compared with 18 photoemission values from three groups, mostly of simple oxides on GaN. A change of insulator within one group's values was 0.63 eV off, against 1.03 eV for predicting no change, but among the metal oxides alone it was hardly better than predicting no change. Barriers for electrons failed the same check (1.6 eV off, no better than no change), and oxynitrides, the interface's own dipole and the other properties are unchecked.", "properties": {"barrier for holes": {"bar": "missed, with an error in a change of 0.63 eV, where 0.5 was allowed and predicting no change gives 1.03", "least_change_taken_as_resolved": "0.65 eV"}}, "failed": {"barrier for electrons": "an error in a change of 1.63 eV, against a bar of 0.50 and 1.60 for predicting no change"}}, "known_limit": "Against 12 measured cases on GaN and SiC, ten of this method's conduction edges were within about 0.8 eV, as often high as low. MgO's was about 3 eV too low, and that of an oxide of Al and Ti 1.5 eV too high. So a change in the barrier for electrons between insulators was no better than predicting none.", "caveats": ["By our own rule, a cell is partly crystallised if its cations' strongest Bragg peak is over half a perfect crystal's. Glassy ones have 0.15 to 0.4 of it, and some lie between.", "The hybrid's gaps of these glasses can miss those of real films by about 2 eV either way. Silica's is 9.9 eV against a measured 8.9 (Afanas'ev and Stesmans, 2000), and MgO's barriers on GaN are 2.3 eV for holes and 0.1 for electrons, against a measured 1.2 and 2.8 (Supardan and colleagues, 2019)."], "against_photoemission": "This very pair wasn't compared. In the check's HfO₂ on GaN, the barrier for holes is 0.31 eV above the median of 2 series of measurements (whose values span 1.3 eV). This design may miss by another amount.", "percent_of_stacks_with_a_gap": 100.0, "channel_gap_ev": 3.154, "values": {"electron_barrier_ev": 2.218, "hole_barrier_ev": 1.017, "insulator_gap_ev": 6.39, "density_g_cm3": 7.823, "optical_permittivity": 3.777}, "standard_errors_of_sampling": {"electron_barrier_ev": 0.11, "hole_barrier_ev": 0.117, "insulator_gap_ev": 0.086, "density_g_cm3": 0.069, "optical_permittivity": 0.037}, "partly_crystallised_but_counted_with_the_rest": {"stacks": "0 of 10", "cells_of_the_glass": "0 of 6"}, "definitions": "The barrier for holes is the channel's valence edge less the insulator's, and that for electrons is the insulator's conduction edge less the channel's. By our own rule, the glass's valence edge passes over one filled level for every 20 anions, which in oxides usually puts it 0.2 to 0.7 eV under the highest, and with nitrogen can put it further. Its conduction edge passes over up to as many empty levels that are spread over fewer than ten atoms.", "run_times": ["r²SCAN and HSE06 on the channel's crystal in our DFT code (4 atoms): 11 s on 16 vCPUs (Intel Xeon).", "melt, quench and vibrations of the glass with PET-MAD, 6 runs (116 atoms): 1,861 to 2,797 s each on 4 vCPUs (AMD EPYC).", "r²SCAN relaxation of the glass in our DFT code, 6 runs (116 atoms): 190 to 754 s each on 16 vCPUs (AMD EPYC, Intel Xeon).", "levels of the glass in our DFT code, once with HSE06 and twice with dielectric-dependent PBE0, 6 runs (116 atoms): 586 to 992 s each on 16 vCPUs (AMD EPYC, Intel Xeon).", "melt and quench of the insulator on the channel with PET-MAD, 10 runs (293 atoms): 662 to 1,706 s each on 16 vCPUs (AMD EPYC, Intel Xeon).", "r²SCAN relaxation of the stack in our DFT code, 10 runs (383 atoms): 480 to 2,943 s each on 16 vCPUs (AMD EPYC, Intel Xeon)."]}